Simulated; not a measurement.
{"material": "amorphous P₀.₉Pr₀.₁O₂.₄ on GaN", "family": "amorphous insulators on GaN and silicon carbide", "design": {"channel": "GaN", "host": "P", "guest": "Pr", "share": 0.1, "nitrogen": 0}, "what": "one periodic stack of amorphous P₀.₉Pr₀.₁O₂.₄ and GaN(0001), with two interfaces", "formula": "Ga120Pr3H18N120O86P29", "method": "Quenched from the melt with the learned potential PET-MAD, and partly relaxed in r²SCAN (our DFT code) with the channel's inner planes held. The barriers use this stack's line-up, HSE06 edges for the channel, and dielectric-dependent PBE0 edges for the vibrating glass. The channel is two mirrored halves, whose backs are capped with hydrogen and face each other across a gap.", "check_against_measurements": {"summary": "Barriers for holes were compared with 18 photoemission values from three groups, mostly of simple oxides on GaN. A change of insulator within one group's values was 0.63 eV off, against 1.03 eV for predicting no change, but among the metal oxides alone it was hardly better than predicting no change. Barriers for electrons failed the same check (1.6 eV off, no better than no change), and oxynitrides, the interface's own dipole and the other properties are unchecked.", "properties": {"barrier for holes": {"bar": "missed, with an error in a change of 0.63 eV, where 0.5 was allowed and predicting no change gives 1.03", "least_change_taken_as_resolved": "0.65 eV"}}, "failed": {"barrier for electrons": "an error in a change of 1.63 eV, against a bar of 0.50 and 1.60 for predicting no change"}}, "known_limit": "Against 12 measured cases on GaN and SiC, ten of this method's conduction edges were within about 0.8 eV, as often high as low. MgO's was about 3 eV too low, and that of an oxide of Al and Ti 1.5 eV too high. So a change in the barrier for electrons between insulators was no better than predicting none. Where our DFT code holds a lanthanide's 4f shell in the core, it uses pslibrary's PAW files with an added f projector. That projector was set by agreement with VASP, so a repeat in VASP isn't wholly independent.", "caveats": ["The learned potential treated Pr as La. DFT has Pr with its 4f shell in the core, so the edges leave out any 4f levels.", "By our own rule, a cell is partly crystallised if its cations' strongest Bragg peak is over half a perfect crystal's. Glassy ones have 0.15 to 0.4 of it, and some lie between.", "The hybrid's gaps of these glasses can miss those of real films by about 2 eV either way. Silica's is 9.9 eV against a measured 8.9 (Afanas'ev and Stesmans, 2000), and MgO's barriers on GaN are 2.3 eV for holes and 0.1 for electrons, against a measured 1.2 and 2.8 (Supardan and colleagues, 2019)."], "quench_ps": 13.8, "partly_crystallised": false, "strongest_bragg_peak_of_the_cations": 0.194, "barriers_ev": {"electrons": 5.322, "holes": 0.98}, "r2scan_gap_at_one_k_point_ev": 0.166, "largest_force_left_ev_angstrom": 0.1, "structure_from_learned_potential": {"lattice_angstrom": [[9.567, 5.524, 0.0], [-9.567, 5.524, 0.0], [0.0, 0.0, 48.944]], "sites_fractional": [["Ga", 0.0049, 0.4987, 0.575], ["Ga", 0.1712, 0.8385, 0.5728], ["Ga", 0.9938, 0.9961, 0.5746], ["Ga", 0.1673, 0.333, 0.5725], ["Ga", 0.3328, 0.6641, 0.5738], ["Ga", 0.3372, 0.1671, 0.5714], ["Ga", 0.4994, 0.5004, 0.572], ["Ga", 0.6658, 0.8309, 0.572], ["Ga", 0.5051, 0.0039, 0.5724], ["Ga", 0.6691, 0.3323, 0.5722], ["Ga", 0.8303, 0.6643, 0.5721], ["Ga", 0.8327, 0.1672, 0.5721], ["N", 0.1674, 0.6694, 0.5611], ["N", 0.3374, 0.0009, 0.5592], ["N", 0.1645, 0.1626, 0.5616], ["N", 0.3337, 0.499, 0.5594], ["N", 0.4982, 0.8321, 0.561], ["N", 0.5025, 0.3352, 0.5602], ["N", 0.666, 0.6655, 0.5582], ["N", 0.8319, 0.9993, 0.5602], ["N", 0.6682, 0.1675, 0.558], ["N", 0.8387, 0.5006, 0.5613], ["N", 0.9999, 0.8328, 0.5613], ["N", 0.0005, 0.3324, 0.5599], ["Ga", 0.1666, 0.6668, 0.5207], ["Ga", 0.3342, 0.9998, 0.5197], ["Ga", 0.1658, 0.166, 0.5206], ["Ga", 0.3336, 0.5002, 0.5199], ["Ga", 0.4994, 0.8329, 0.5205], ["Ga", 0.5008, 0.334, 0.5199], ["Ga", 0.6664, 0.6664, 0.5193], ["Ga", 0.8332, 0.0, 0.5202], ["Ga", 0.6668, 0.1666, 0.5193], ["Ga", 0.8348, 0.5, 0.5206], ["Ga", 0.0, 0.8335, 0.5205], ["Ga", 0.9998, 0.3335, 0.5202], ["N", 0.0, 0.5, 0.5071], ["N", 0.1667, 0.8333, 0.5071], ["N", 0.0, 0.0, 0.5071], ["N", 0.1667, 0.3333, 0.5071], ["N", 0.3333, 0.6667, 0.5071], ["N", 0.3333, 0.1667, 0.5071], ["N", 0.5, 0.5, 0.5071], ["N", 0.6667, 0.8333, 0.5071], ["N", 0.5, 0.0, 0.5071], ["N", 0.6667, 0.3333, 0.5071], ["N", 0.8333, 0.6667, 0.5071], ["N", 0.8333, 0.1667, 0.5071], ["Ga", 0.0, 0.5, 0.4671], ["Ga", 0.1667, 0.8333, 0.4671], ["Ga", 0.0, 0.0, 0.4671], ["Ga", 0.1667, 0.3333, 0.4671], ["Ga", 0.3333, 0.6667, 0.4671], ["Ga", 0.3333, 0.1667, 0.4671], ["Ga", 0.5, 0.5, 0.4671], ["Ga", 0.6667, 0.8333, 0.4671], ["Ga", 0.5, 0.0, 0.4671], ["Ga", 0.6667, 0.3333, 0.4671], ["Ga", 0.8333, 0.6667, 0.4671], ["Ga", 0.8333, 0.1667, 0.4671], ["N", 0.1667, 0.6667, 0.454], ["N", 0.3333, 1.0, 0.454], ["N", 0.1667, 0.1667, 0.454], ["N", 0.3333, 0.5, 0.454], ["N", 0.5, 0.8333, 0.454], ["N", 0.5, 0.3333, 0.454], ["N", 0.6667, 0.6667, 0.454], ["N", 0.8333, 1.0, 0.454], ["N", 0.6667, 0.1667, 0.454], ["N", 0.8333, 0.5, 0.454], ["N", 0.0, 0.8333, 0.454], ["N", 1.0, 0.3333, 0.454], ["Ga", 0.1667, 0.6667, 0.4141], ["Ga", 0.3333, 1.0, 0.4141], ["Ga", 0.1667, 0.1667, 0.4141], ["Ga", 0.3333, 0.5, 0.4141], ["Ga", 0.5, 0.8333, 0.4141], ["Ga", 0.5, 0.3333, 0.4141], ["Ga", 0.6667, 0.6667, 0.4141], ["Ga", 0.8333, 1.0, 0.4141], ["Ga", 0.6667, 0.1667, 0.4141], ["Ga", 0.8333, 0.5, 0.4141], ["Ga", 0.0, 0.8333, 0.4141], ["Ga", 1.0, 0.3333, 0.4141], ["N", 0.0, 0.5, 0.401], ["N", 0.1667, 0.8333, 0.401], ["N", 0.0, 0.0, 0.401], ["N", 0.1667, 0.3333, 0.401], ["N", 0.3333, 0.6667, 0.401], ["N", 0.3333, 0.1667, 0.401], ["N", 0.5, 0.5, 0.401], ["N", 0.6667, 0.8333, 0.401], ["N", 0.5, 0.0, 0.401], ["N", 0.6667, 0.3333, 0.401], ["N", 0.8333, 0.6667, 0.401], ["N", 0.8333, 0.1667, 0.401], ["Ga", 0.0, 0.5, 0.361], ["Ga", 0.1667, 0.8333, 0.361], ["Ga", 0.0, 0.0, 0.361], ["Ga", 0.1667, 0.3333, 0.361], ["Ga", 0.3333, 0.6667, 0.361], ["Ga", 0.3333, 0.1667, 0.361], ["Ga", 0.5, 0.5, 0.361], ["Ga", 0.6667, 0.8333, 0.361], ["Ga", 0.5, 0.0, 0.361], ["Ga", 0.6667, 0.3333, 0.361], ["Ga", 0.8333, 0.6667, 0.361], ["Ga", 0.8333, 0.1667, 0.361], ["N", 0.1667, 0.6667, 0.3479], ["N", 0.3333, 1.0, 0.3479], ["N", 0.1667, 0.1667, 0.3479], ["N", 0.3333, 0.5, 0.3479], ["N", 0.5, 0.8333, 0.3479], ["N", 0.5, 0.3333, 0.3479], ["N", 0.6667, 0.6667, 0.3479], ["N", 0.8333, 1.0, 0.3479], ["N", 0.6667, 0.1667, 0.3479], ["N", 0.8333, 0.5, 0.3479], ["N", 0.0, 0.8333, 0.3479], ["N", 1.0, 0.3333, 0.3479], ["H", 0.3333, 1.0, 0.3271], ["H", 0.1667, 0.1667, 0.3271], ["H", 0.3333, 0.5, 0.3271], ["H", 0.5, 0.8333, 0.3271], ["H", 0.6667, 0.6667, 0.3271], ["H", 0.6667, 0.1667, 0.3271], ["H", 0.8333, 0.5, 0.3271], ["H", 0.0, 0.8333, 0.3271], ["H", 1.0, 0.3333, 0.3271], ["Ga", 0.997, 0.4915, 0.9993], ["Ga", 0.1654, 0.8303, 0.0017], ["Ga", 0.9987, 0.994, 0.0009], ["Ga", 0.1621, 0.3298, 0.9999], ["Ga", 0.3368, 0.6632, 0.9991], ["Ga", 0.3311, 0.167, 0.0007], ["Ga", 0.4999, 0.5009, 0.0012], ["Ga", 0.6661, 0.8297, 0.001], ["Ga", 0.4993, 0.9947, 0.0021], ["Ga", 0.6606, 0.3248, 0.0001], ["Ga", 0.8336, 0.6657, 0.0017], ["Ga", 0.8347, 0.1633, 0.0025], ["N", 0.1665, 0.6611, 0.0113], ["N", 0.3331, 0.0, 0.0128], ["N", 0.1636, 0.1637, 0.0127], ["N", 0.3293, 0.4942, 0.0131], ["N", 0.4988, 0.8296, 0.0141], ["N", 0.5004, 0.333, 0.013], ["N", 0.6683, 0.6646, 0.0144], ["N", 0.8327, 0.9951, 0.0133], ["N", 0.6663, 0.1641, 0.0133], ["N", 0.8291, 0.493, 0.0115], ["N", 0.0003, 0.8301, 0.0152], ["N", 0.9993, 0.3308, 0.0149], ["Ga", 0.1669, 0.6653, 0.0524], ["Ga", 0.3331, 0.0003, 0.0532], ["Ga", 0.166, 0.1667, 0.053], ["Ga", 0.3324, 0.4992, 0.0529], ["Ga", 0.4998, 0.8322, 0.0535], ["Ga", 0.5005, 0.3339, 0.0532], ["Ga", 0.6671, 0.6666, 0.0536], ["Ga", 0.8333, 0.9988, 0.0534], ["Ga", 0.667, 0.1668, 0.0535], ["Ga", 0.8331, 0.499, 0.0526], ["Ga", 1.0, 0.8332, 0.054], ["Ga", 0.0007, 0.3336, 0.0538], ["N", 0.0, 0.5, 0.0661], ["N", 0.1667, 0.8333, 0.0661], ["N", 0.0, 0.0, 0.0661], ["N", 0.1667, 0.3333, 0.0661], ["N", 0.3333, 0.6667, 0.0661], ["N", 0.3333, 0.1667, 0.0661], ["N", 0.5, 0.5, 0.0661], ["N", 0.6667, 0.8333, 0.0661], ["N", 0.5, 0.0, 0.0661], ["N", 0.6667, 0.3333, 0.0661], ["N", 0.8333, 0.6667, 0.0661], ["N", 0.8333, 0.1667, 0.0661], ["Ga", 0.0, 0.5, 0.1061], ["Ga", 0.1667, 0.8333, 0.1061], ["Ga", 0.0, 0.0, 0.1061], ["Ga", 0.1667, 0.3333, 0.1061], ["Ga", 0.3333, 0.6667, 0.1061], ["Ga", 0.3333, 0.1667, 0.1061], ["Ga", 0.5, 0.5, 0.1061], ["Ga", 0.6667, 0.8333, 0.1061], ["Ga", 0.5, 0.0, 0.1061], ["Ga", 0.6667, 0.3333, 0.1061], ["Ga", 0.8333, 0.6667, 0.1061], ["Ga", 0.8333, 0.1667, 0.1061], ["N", 0.1667, 0.6667, 0.1192], ["N", 0.3333, 1.0, 0.1192], ["N", 0.1667, 0.1667, 0.1192], ["N", 0.3333, 0.5, 0.1192], ["N", 0.5, 0.8333, 0.1192], ["N", 0.5, 0.3333, 0.1192], ["N", 0.6667, 0.6667, 0.1192], ["N", 0.8333, 1.0, 0.1192], ["N", 0.6667, 0.1667, 0.1192], ["N", 0.8333, 0.5, 0.1192], ["N", 0.0, 0.8333, 0.1192], ["N", 1.0, 0.3333, 0.1192], ["Ga", 0.1667, 0.6667, 0.1592], ["Ga", 0.3333, 1.0, 0.1592], ["Ga", 0.1667, 0.1667, 0.1592], ["Ga", 0.3333, 0.5, 0.1592], ["Ga", 0.5, 0.8333, 0.1592], ["Ga", 0.5, 0.3333, 0.1592], ["Ga", 0.6667, 0.6667, 0.1592], ["Ga", 0.8333, 1.0, 0.1592], ["Ga", 0.6667, 0.1667, 0.1592], ["Ga", 0.8333, 0.5, 0.1592], ["Ga", 0.0, 0.8333, 0.1592], ["Ga", 1.0, 0.3333, 0.1592], ["N", 0.0, 0.5, 0.1723], ["N", 0.1667, 0.8333, 0.1723], ["N", 0.0, 0.0, 0.1723], ["N", 0.1667, 0.3333, 0.1723], ["N", 0.3333, 0.6667, 0.1723], ["N", 0.3333, 0.1667, 0.1723], ["N", 0.5, 0.5, 0.1723], ["N", 0.6667, 0.8333, 0.1723], ["N", 0.5, 0.0, 0.1723], ["N", 0.6667, 0.3333, 0.1723], ["N", 0.8333, 0.6667, 0.1723], ["N", 0.8333, 0.1667, 0.1723], ["Ga", 0.0, 0.5, 0.2123], ["Ga", 0.1667, 0.8333, 0.2123], ["Ga", 0.0, 0.0, 0.2123], ["Ga", 0.1667, 0.3333, 0.2123], ["Ga", 0.3333, 0.6667, 0.2123], ["Ga", 0.3333, 0.1667, 0.2123], ["Ga", 0.5, 0.5, 0.2123], ["Ga", 0.6667, 0.8333, 0.2123], ["Ga", 0.5, 0.0, 0.2123], ["Ga", 0.6667, 0.3333, 0.2123], ["Ga", 0.8333, 0.6667, 0.2123], ["Ga", 0.8333, 0.1667, 0.2123], ["N", 0.1667, 0.6667, 0.2253], ["N", 0.3333, 1.0, 0.2253], ["N", 0.1667, 0.1667, 0.2253], ["N", 0.3333, 0.5, 0.2253], ["N", 0.5, 0.8333, 0.2253], ["N", 0.5, 0.3333, 0.2253], ["N", 0.6667, 0.6667, 0.2253], ["N", 0.8333, 1.0, 0.2253], ["N", 0.6667, 0.1667, 0.2253], ["N", 0.8333, 0.5, 0.2253], ["N", 0.0, 0.8333, 0.2253], ["N", 1.0, 0.3333, 0.2253], ["H", 0.3333, 1.0, 0.2462], ["H", 0.1667, 0.1667, 0.2462], ["H", 0.3333, 0.5, 0.2462], ["H", 0.5, 0.8333, 0.2462], ["H", 0.6667, 0.6667, 0.2462], ["H", 0.6667, 0.1667, 0.2462], ["H", 0.8333, 0.5, 0.2462], ["H", 0.0, 0.8333, 0.2462], ["H", 1.0, 0.3333, 0.2462], ["P", 0.5881, 0.1242, 0.7657], ["O", 0.3457, 0.3786, 0.7274], ["O", 0.786, 0.4971, 0.7733], ["O", 0.3506, 0.0183, 0.65], ["O", 0.9665, 0.295, 0.9213], ["O", 0.7461, 0.1638, 0.6987], ["P", 0.6758, 0.1721, 0.6196], ["P", 0.6917, 0.0435, 0.8661], ["P", 0.2667, 0.0282, 0.6259], ["O", 0.6568, 0.2231, 0.8259], ["O", 0.0206, 0.5965, 0.9182], ["O", 0.0768, 0.2433, 0.8811], ["O", 0.7809, 0.5835, 0.6796], ["O", 0.724, 0.4583, 0.7215], ["O", 0.3124, 0.1783, 0.6809], ["O", 0.8582, 0.171, 0.9652], ["Pr", 0.2528, 0.351, 0.6831], ["O", 0.8921, 0.0418, 0.9122], ["O", 0.8064, 0.1685, 0.6095], ["O", 0.8736, 0.6939, 0.9645], ["O", 0.5109, 0.462, 0.6771], ["O", 0.9577, 0.6765, 0.7197], ["O", 0.7796, 0.6459, 0.6088], ["O", 0.666, 0.124, 0.9237], ["O", 0.3013, 0.2835, 0.7745], ["O", 0.8261, 0.6294, 0.8949], ["O", 0.0911, 0.0344, 0.7696], ["O", 0.7961, 0.9509, 0.7052], ["P", 0.56, 0.1068, 0.9431], ["O", 0.7247, 0.0458, 0.8339], ["O", 0.6991, 0.1069, 0.7856], ["P", 0.6919, 0.4114, 0.7518], ["O", 0.0319, 0.1785, 0.6989], ["O", 0.6487, 0.8029, 0.9639], ["O", 0.324, 0.7905, 0.7396], ["P", 0.9801, 0.3058, 0.9529], ["P", 0.5159, 0.6699, 0.9521], ["O", 0.3564, 0.1584, 0.6091], ["P", 0.3581, 0.0714, 0.6817], ["O", 0.4829, 0.1298, 0.7826], ["P", 0.4502, 0.2517, 0.9418], ["O", 0.0014, 0.9578, 0.9636], ["O", 0.0797, 0.7676, 0.8794], ["P", 0.9865, 0.9421, 0.6393], ["O", 0.9999, 0.8226, 0.9228], ["P", 0.9552, 0.0236, 0.6949], ["O", 0.9741, 0.2634, 0.7642], ["O", 0.3944, 0.0227, 0.8309], ["O", 0.1526, 0.0561, 0.6388], ["P", 0.3769, 0.2896, 0.7457], ["O", 0.6498, 0.9028, 0.8761], ["O", 0.6827, 0.1881, 0.6506], ["P", 0.9751, 0.6785, 0.9029], ["P", 0.0952, 0.9117, 0.867], ["P", 0.2488, 0.9735, 0.815], ["O", 0.1205, 0.3211, 0.9625], ["P", 0.699, 0.8134, 0.7223], ["O", 0.3062, 0.626, 0.6107], ["P", 0.0062, 0.8269, 0.9544], ["O", 0.3399, 0.2168, 0.9639], ["O", 0.904, 0.2761, 0.8144], ["O", 0.6478, 0.6925, 0.6996], ["O", 0.1437, 0.4677, 0.798], ["O", 0.5524, 0.0102, 0.7446], ["P", 0.6313, 0.0939, 0.6792], ["P", 0.6469, 0.5924, 0.6774], ["P", 0.1721, 0.1539, 0.7879], ["O", 0.4259, 0.1051, 0.9301], ["O", 0.6808, 0.2609, 0.7494], ["P", 0.8678, 0.5483, 0.7032], ["O", 0.9687, 0.432, 0.9629], ["O", 0.2432, 0.1137, 0.8123], ["O", 0.4934, 0.3661, 0.9231], ["O", 0.9502, 0.8921, 0.8666], ["O", 0.59, 0.2547, 0.9606], ["Pr", 0.1504, 0.881, 0.7386], ["O", 0.1323, 0.8834, 0.8358], ["O", 0.1904, 0.4808, 0.6525], ["O", 0.0447, 0.4923, 0.6119], ["O", 0.8194, 0.1696, 0.879], ["O", 0.1411, 0.8328, 0.9642], ["O", 0.6769, 0.3046, 0.6091], ["O", 0.5171, 0.1453, 0.6876], ["O", 0.6522, 0.7873, 0.609], ["O", 0.9428, 0.9737, 0.6115], ["O", 0.9316, 0.0069, 0.6617], ["Pr", 0.7638, 0.803, 0.9012], ["O", 0.5109, 0.9925, 0.9645], ["P", 0.044, 0.3257, 0.79], ["O", 0.5562, 0.8098, 0.7256], ["O", 0.4946, 0.2599, 0.8568], ["P", 0.6537, 0.6564, 0.6185], ["O", 0.5564, 0.9451, 0.6719], ["O", 0.5017, 0.8077, 0.7768], ["O", 0.9212, 0.4648, 0.691], ["O", 0.3831, 0.6703, 0.9626], ["O", 0.0951, 0.2166, 0.8037], ["P", 0.5185, 0.1537, 0.8456], ["P", 0.1779, 0.491, 0.6221], ["O", 0.5187, 0.5227, 0.6104], ["O", 0.5341, 0.6769, 0.9218], ["O", 0.2309, 0.8953, 0.7899], ["P", 0.9538, 0.1813, 0.8982], ["O", 0.5143, 0.5395, 0.9647], ["O", 0.2749, 0.9416, 0.6977], ["O", 0.9635, 0.8044, 0.6461], ["O", 0.5363, 0.381, 0.7554], ["O", 0.0212, 0.9456, 0.7058], ["O", 0.6651, 0.6772, 0.6503], ["O", 0.5664, 0.0737, 0.8667], ["O", 0.543, 0.0385, 0.6096], ["P", 0.7521, 0.1683, 0.8139], ["O", 0.7641, 0.7895, 0.7458], ["P", 0.4677, 0.8362, 0.7496], ["O", 0.2161, 0.034, 0.8786], ["O", 0.3392, 0.1459, 0.7375], ["O", 0.176, 0.3587, 0.6097], ["O", 0.2009, 0.8921, 0.61]]}, "structure_after_r2scan": {"lattice_angstrom": [[9.567, 5.524, 0.0], [-9.567, 5.524, 0.0], [0.0, 0.0, 48.944]], "sites_fractional": [["Ga", 0.0054, 0.5009, 0.5752], ["Ga", 0.1723, 0.8414, 0.5733], ["Ga", 0.9935, 0.998, 0.5748], ["Ga", 0.1678, 0.3355, 0.5729], ["Ga", 0.3334, 0.6664, 0.5737], ["Ga", 0.3379, 0.1694, 0.5717], ["Ga", 0.5001, 0.5023, 0.5724], ["Ga", 0.666, 0.8327, 0.5718], ["Ga", 0.5066, 0.0065, 0.5732], ["Ga", 0.6697, 0.3338, 0.5725], ["Ga", 0.8304, 0.6663, 0.5726], ["Ga", 0.8337, 0.1691, 0.5718], ["N", 0.1679, 0.6721, 0.561], ["N", 0.339, 0.0034, 0.5594], ["N", 0.1649, 0.1647, 0.5616], ["N", 0.3349, 0.5011, 0.5594], ["N", 0.4987, 0.8348, 0.561], ["N", 0.5035, 0.3373, 0.5602], ["N", 0.6663, 0.6668, 0.5582], ["N", 0.832, 0.0007, 0.5599], ["N", 0.6686, 0.1691, 0.558], ["N", 0.839, 0.5026, 0.5614], ["N", 0.0004, 0.8347, 0.5614], ["N", 0.0014, 0.3348, 0.5597], ["Ga", 0.1666, 0.6673, 0.5209], ["Ga", 0.3346, 0.0001, 0.52], ["Ga", 0.1657, 0.1663, 0.5208], ["Ga", 0.3338, 0.5004, 0.5201], ["Ga", 0.4994, 0.8335, 0.5207], ["Ga", 0.501, 0.3344, 0.5202], ["Ga", 0.6664, 0.6665, 0.5194], ["Ga", 0.8332, 0.0002, 0.5202], ["Ga", 0.6667, 0.1667, 0.5194], ["Ga", 0.8349, 0.5004, 0.5209], ["Ga", 0.0001, 0.8336, 0.5208], ["Ga", 0.0001, 0.3339, 0.5203], ["N", 0.0, 0.5, 0.5071], ["N", 0.1667, 0.8333, 0.5071], ["N", 0.0, 0.0, 0.5071], ["N", 0.1667, 0.3333, 0.5071], ["N", 0.3333, 0.6667, 0.5071], ["N", 0.3333, 0.1667, 0.5071], ["N", 0.5, 0.5, 0.5071], ["N", 0.6667, 0.8333, 0.5071], ["N", 0.5, 0.0, 0.5071], ["N", 0.6667, 0.3333, 0.5071], ["N", 0.8333, 0.6667, 0.5071], ["N", 0.8333, 0.1667, 0.5071], ["Ga", 0.0, 0.5, 0.4671], ["Ga", 0.1667, 0.8333, 0.4671], ["Ga", 0.0, 0.0, 0.4671], ["Ga", 0.1667, 0.3333, 0.4671], ["Ga", 0.3333, 0.6667, 0.4671], ["Ga", 0.3333, 0.1667, 0.4671], ["Ga", 0.5, 0.5, 0.4671], ["Ga", 0.6667, 0.8333, 0.4671], ["Ga", 0.5, 0.0, 0.4671], ["Ga", 0.6667, 0.3333, 0.4671], ["Ga", 0.8333, 0.6667, 0.4671], ["Ga", 0.8333, 0.1667, 0.4671], ["N", 0.1667, 0.6667, 0.454], ["N", 0.3333, 1.0, 0.454], ["N", 0.1667, 0.1667, 0.454], ["N", 0.3333, 0.5, 0.454], ["N", 0.5, 0.8333, 0.454], ["N", 0.5, 0.3333, 0.454], ["N", 0.6667, 0.6667, 0.454], ["N", 0.8333, 1.0, 0.454], ["N", 0.6667, 0.1667, 0.454], ["N", 0.8333, 0.5, 0.454], ["N", 0.0, 0.8333, 0.454], ["N", 1.0, 0.3333, 0.454], ["Ga", 0.1667, 0.6667, 0.4141], ["Ga", 0.3333, 1.0, 0.4141], ["Ga", 0.1667, 0.1667, 0.4141], ["Ga", 0.3333, 0.5, 0.4141], ["Ga", 0.5, 0.8333, 0.4141], ["Ga", 0.5, 0.3333, 0.4141], ["Ga", 0.6667, 0.6667, 0.4141], ["Ga", 0.8333, 1.0, 0.4141], ["Ga", 0.6667, 0.1667, 0.4141], ["Ga", 0.8333, 0.5, 0.4141], ["Ga", 0.0, 0.8333, 0.4141], ["Ga", 1.0, 0.3333, 0.4141], ["N", 0.0, 0.5, 0.401], ["N", 0.1667, 0.8333, 0.401], ["N", 0.0, 0.0, 0.401], ["N", 0.1667, 0.3333, 0.401], ["N", 0.3333, 0.6667, 0.401], ["N", 0.3333, 0.1667, 0.401], ["N", 0.5, 0.5, 0.401], ["N", 0.6667, 0.8333, 0.401], ["N", 0.5, 0.0, 0.401], ["N", 0.6667, 0.3333, 0.401], ["N", 0.8333, 0.6667, 0.401], ["N", 0.8333, 0.1667, 0.401], ["Ga", 0.0, 0.5, 0.361], ["Ga", 0.1667, 0.8333, 0.361], ["Ga", 0.0, 0.0, 0.361], ["Ga", 0.1667, 0.3333, 0.361], ["Ga", 0.3333, 0.6667, 0.361], ["Ga", 0.3333, 0.1667, 0.361], ["Ga", 0.5, 0.5, 0.361], ["Ga", 0.6667, 0.8333, 0.361], ["Ga", 0.5, 0.0, 0.361], ["Ga", 0.6667, 0.3333, 0.361], ["Ga", 0.8333, 0.6667, 0.361], ["Ga", 0.8333, 0.1667, 0.361], ["N", 0.1667, 0.6667, 0.3479], ["N", 0.3333, 1.0, 0.3479], ["N", 0.1667, 0.1667, 0.3479], ["N", 0.3333, 0.5, 0.3479], ["N", 0.5, 0.8333, 0.3479], ["N", 0.5, 0.3333, 0.3479], ["N", 0.6667, 0.6667, 0.3479], ["N", 0.8333, 1.0, 0.3479], ["N", 0.6667, 0.1667, 0.3479], ["N", 0.8333, 0.5, 0.3479], ["N", 0.0, 0.8333, 0.3479], ["N", 1.0, 0.3333, 0.3479], ["H", 0.3333, 1.0, 0.3271], ["H", 0.1667, 0.1667, 0.3271], ["H", 0.3333, 0.5, 0.3271], ["H", 0.5, 0.8333, 0.3271], ["H", 0.6667, 0.6667, 0.3271], ["H", 0.6667, 0.1667, 0.3271], ["H", 0.8333, 0.5, 0.3271], ["H", 0.0, 0.8333, 0.3271], ["H", 1.0, 0.3333, 0.3271], ["Ga", 0.9973, 0.4927, 0.999], ["Ga", 0.1638, 0.831, 0.0003], ["Ga", 0.9979, 0.9946, 0.0006], ["Ga", 0.1623, 0.3307, 0.9996], ["Ga", 0.3373, 0.6645, 0.9983], ["Ga", 0.3306, 0.1676, 0.0004], ["Ga", 0.5004, 0.5028, 0.0006], ["Ga", 0.6661, 0.8311, 0.0011], ["Ga", 0.499, 0.9954, 0.0016], ["Ga", 0.6601, 0.3254, 0.9995], ["Ga", 0.8327, 0.666, 0.0015], ["Ga", 0.8349, 0.1648, 0.002], ["N", 0.167, 0.6631, 0.0109], ["N", 0.3319, 0.9999, 0.0123], ["N", 0.1632, 0.1644, 0.0126], ["N", 0.3295, 0.4955, 0.0129], ["N", 0.4983, 0.8307, 0.014], ["N", 0.5001, 0.3341, 0.0127], ["N", 0.6681, 0.6657, 0.0145], ["N", 0.8329, 0.9969, 0.0133], ["N", 0.6661, 0.1648, 0.0131], ["N", 0.8292, 0.4936, 0.0114], ["N", 0.0002, 0.8308, 0.015], ["N", 0.9996, 0.332, 0.0149], ["Ga", 0.1671, 0.6659, 0.052], ["Ga", 0.3327, 0.9999, 0.0528], ["Ga", 0.1658, 0.1668, 0.0528], ["Ga", 0.3323, 0.4994, 0.0527], ["Ga", 0.4995, 0.8324, 0.0533], ["Ga", 0.5005, 0.3341, 0.0529], ["Ga", 0.6671, 0.6667, 0.0536], ["Ga", 0.8333, 0.9992, 0.0532], ["Ga", 0.6669, 0.1669, 0.0532], ["Ga", 0.8329, 0.4989, 0.0524], ["Ga", 0.0001, 0.8333, 0.0538], ["Ga", 0.0007, 0.3337, 0.0537], ["N", 0.0, 0.5, 0.0661], ["N", 0.1667, 0.8333, 0.0661], ["N", 0.0, 0.0, 0.0661], ["N", 0.1667, 0.3333, 0.0661], ["N", 0.3333, 0.6667, 0.0661], ["N", 0.3333, 0.1667, 0.0661], ["N", 0.5, 0.5, 0.0661], ["N", 0.6667, 0.8333, 0.0661], ["N", 0.5, 0.0, 0.0661], ["N", 0.6667, 0.3333, 0.0661], ["N", 0.8333, 0.6667, 0.0661], ["N", 0.8333, 0.1667, 0.0661], ["Ga", 0.0, 0.5, 0.1061], ["Ga", 0.1667, 0.8333, 0.1061], ["Ga", 0.0, 0.0, 0.1061], ["Ga", 0.1667, 0.3333, 0.1061], ["Ga", 0.3333, 0.6667, 0.1061], ["Ga", 0.3333, 0.1667, 0.1061], ["Ga", 0.5, 0.5, 0.1061], ["Ga", 0.6667, 0.8333, 0.1061], ["Ga", 0.5, 0.0, 0.1061], ["Ga", 0.6667, 0.3333, 0.1061], ["Ga", 0.8333, 0.6667, 0.1061], ["Ga", 0.8333, 0.1667, 0.1061], ["N", 0.1667, 0.6667, 0.1192], ["N", 0.3333, 1.0, 0.1192], ["N", 0.1667, 0.1667, 0.1192], ["N", 0.3333, 0.5, 0.1192], ["N", 0.5, 0.8333, 0.1192], ["N", 0.5, 0.3333, 0.1192], ["N", 0.6667, 0.6667, 0.1192], ["N", 0.8333, 1.0, 0.1192], ["N", 0.6667, 0.1667, 0.1192], ["N", 0.8333, 0.5, 0.1192], ["N", 0.0, 0.8333, 0.1192], ["N", 1.0, 0.3333, 0.1192], ["Ga", 0.1667, 0.6667, 0.1592], ["Ga", 0.3333, 1.0, 0.1592], ["Ga", 0.1667, 0.1667, 0.1592], ["Ga", 0.3333, 0.5, 0.1592], ["Ga", 0.5, 0.8333, 0.1592], ["Ga", 0.5, 0.3333, 0.1592], ["Ga", 0.6667, 0.6667, 0.1592], ["Ga", 0.8333, 1.0, 0.1592], ["Ga", 0.6667, 0.1667, 0.1592], ["Ga", 0.8333, 0.5, 0.1592], ["Ga", 0.0, 0.8333, 0.1592], ["Ga", 1.0, 0.3333, 0.1592], ["N", 0.0, 0.5, 0.1723], ["N", 0.1667, 0.8333, 0.1723], ["N", 0.0, 0.0, 0.1723], ["N", 0.1667, 0.3333, 0.1723], ["N", 0.3333, 0.6667, 0.1723], ["N", 0.3333, 0.1667, 0.1723], ["N", 0.5, 0.5, 0.1723], ["N", 0.6667, 0.8333, 0.1723], ["N", 0.5, 0.0, 0.1723], ["N", 0.6667, 0.3333, 0.1723], ["N", 0.8333, 0.6667, 0.1723], ["N", 0.8333, 0.1667, 0.1723], ["Ga", 0.0, 0.5, 0.2123], ["Ga", 0.1667, 0.8333, 0.2123], ["Ga", 0.0, 0.0, 0.2123], ["Ga", 0.1667, 0.3333, 0.2123], ["Ga", 0.3333, 0.6667, 0.2123], ["Ga", 0.3333, 0.1667, 0.2123], ["Ga", 0.5, 0.5, 0.2123], ["Ga", 0.6667, 0.8333, 0.2123], ["Ga", 0.5, 0.0, 0.2123], ["Ga", 0.6667, 0.3333, 0.2123], ["Ga", 0.8333, 0.6667, 0.2123], ["Ga", 0.8333, 0.1667, 0.2123], ["N", 0.1667, 0.6667, 0.2253], ["N", 0.3333, 1.0, 0.2253], ["N", 0.1667, 0.1667, 0.2253], ["N", 0.3333, 0.5, 0.2253], ["N", 0.5, 0.8333, 0.2253], ["N", 0.5, 0.3333, 0.2253], ["N", 0.6667, 0.6667, 0.2253], ["N", 0.8333, 1.0, 0.2253], ["N", 0.6667, 0.1667, 0.2253], ["N", 0.8333, 0.5, 0.2253], ["N", 0.0, 0.8333, 0.2253], ["N", 1.0, 0.3333, 0.2253], ["H", 0.3333, 1.0, 0.2462], ["H", 0.1667, 0.1667, 0.2462], ["H", 0.3333, 0.5, 0.2462], ["H", 0.5, 0.8333, 0.2462], ["H", 0.6667, 0.6667, 0.2462], ["H", 0.6667, 0.1667, 0.2462], ["H", 0.8333, 0.5, 0.2462], ["H", 0.0, 0.8333, 0.2462], ["H", 1.0, 0.3333, 0.2462], ["P", 0.5872, 0.1782, 0.7677], ["O", 0.33, 0.416, 0.7317], ["O", 0.7635, 0.521, 0.7819], ["O", 0.3439, 0.0289, 0.6513], ["O", 0.9702, 0.3014, 0.9212], ["O", 0.7421, 0.1895, 0.7011], ["P", 0.682, 0.1776, 0.6201], ["P", 0.6963, 0.069, 0.8644], ["P", 0.266, 0.0368, 0.6262], ["O", 0.6614, 0.2662, 0.8286], ["O", 0.997, 0.5915, 0.9169], ["O", 0.0802, 0.2453, 0.8814], ["O", 0.7904, 0.6652, 0.6889], ["O", 0.7248, 0.5308, 0.7295], ["O", 0.313, 0.206, 0.6786], ["O", 0.8586, 0.1772, 0.9649], ["Pr", 0.2595, 0.3795, 0.6864], ["O", 0.8847, 0.0466, 0.9113], ["O", 0.8105, 0.173, 0.6089], ["O", 0.8668, 0.6931, 0.9645], ["O", 0.5202, 0.4909, 0.6824], ["O", 0.9756, 0.7176, 0.7259], ["O", 0.7791, 0.6522, 0.6091], ["O", 0.6667, 0.1252, 0.9236], ["O", 0.2912, 0.3165, 0.7788], ["O", 0.8141, 0.6361, 0.892], ["O", 0.0898, 0.0654, 0.7723], ["O", 0.8008, 0.9826, 0.7045], ["P", 0.5599, 0.1088, 0.9427], ["O", 0.7275, 0.0848, 0.8321], ["O", 0.7118, 0.173, 0.7854], ["P", 0.6802, 0.4591, 0.7576], ["O", 0.033, 0.2023, 0.6953], ["O", 0.6496, 0.8079, 0.9643], ["O", 0.3284, 0.8306, 0.743], ["P", 0.9825, 0.3106, 0.9526], ["P", 0.5201, 0.675, 0.9517], ["O", 0.3596, 0.1652, 0.6091], ["P", 0.3653, 0.1048, 0.6815], ["O", 0.4886, 0.1854, 0.7864], ["P", 0.4449, 0.25, 0.9413], ["O", 0.9946, 0.958, 0.9635], ["O", 0.0714, 0.7713, 0.8792], ["P", 0.9863, 0.95, 0.6392], ["O", 0.9833, 0.8218, 0.9223], ["P", 0.9578, 0.0462, 0.694], ["O", 0.0146, 0.3478, 0.7691], ["O", 0.4011, 0.0601, 0.8326], ["O", 0.1504, 0.0675, 0.6371], ["P", 0.3687, 0.3319, 0.7499], ["O", 0.6527, 0.9242, 0.8719], ["O", 0.6999, 0.1968, 0.6507], ["P", 0.9597, 0.6799, 0.9014], ["P", 0.0982, 0.9226, 0.8683], ["P", 0.2551, 0.0076, 0.817], ["O", 0.1214, 0.3226, 0.9623], ["P", 0.6881, 0.8485, 0.7206], ["O", 0.3079, 0.631, 0.6105], ["P", 0.9964, 0.8262, 0.9537], ["O", 0.3349, 0.2109, 0.9636], ["O", 0.9094, 0.3249, 0.8176], ["O", 0.6125, 0.7391, 0.6957], ["O", 0.1677, 0.5011, 0.8113], ["O", 0.5431, 0.0609, 0.7471], ["P", 0.6319, 0.1195, 0.681], ["P", 0.6432, 0.6321, 0.6807], ["P", 0.1645, 0.1822, 0.7916], ["O", 0.4267, 0.1067, 0.9292], ["O", 0.6667, 0.3111, 0.7496], ["P", 0.8634, 0.6001, 0.71], ["O", 0.9751, 0.4391, 0.9626], ["O", 0.237, 0.141, 0.8157], ["O", 0.4848, 0.365, 0.9229], ["O", 0.956, 0.9094, 0.8666], ["O", 0.5887, 0.2563, 0.9601], ["Pr", 0.1663, 0.9274, 0.741], ["O", 0.1414, 0.9053, 0.8371], ["O", 0.1928, 0.4907, 0.6526], ["O", 0.0461, 0.4978, 0.6119], ["O", 0.8268, 0.1873, 0.8784], ["O", 0.1327, 0.8324, 0.963], ["O", 0.6805, 0.3085, 0.6092], ["O", 0.5265, 0.1877, 0.684], ["O", 0.6473, 0.7889, 0.6085], ["O", 0.9374, 0.9746, 0.6111], ["O", 0.9284, 0.0125, 0.6612], ["Pr", 0.7581, 0.8145, 0.8961], ["O", 0.5084, 0.9942, 0.9641], ["P", 0.0642, 0.3767, 0.7973], ["O", 0.5648, 0.8729, 0.7272], ["O", 0.4965, 0.2885, 0.8614], ["P", 0.6522, 0.6608, 0.6189], ["O", 0.5468, 0.9696, 0.6751], ["O", 0.5201, 0.8675, 0.7789], ["O", 0.8851, 0.4993, 0.6951], ["O", 0.3843, 0.672, 0.9619], ["O", 0.0816, 0.2375, 0.8075], ["P", 0.5233, 0.1881, 0.8483], ["P", 0.1795, 0.4969, 0.6223], ["O", 0.5188, 0.5252, 0.6107], ["O", 0.5413, 0.6849, 0.9216], ["O", 0.2441, 0.9383, 0.7909], ["P", 0.9544, 0.1872, 0.8976], ["O", 0.5175, 0.5437, 0.9643], ["O", 0.2937, 0.9869, 0.7007], ["O", 0.9688, 0.8144, 0.6459], ["O", 0.5253, 0.4311, 0.7596], ["O", 0.0268, 0.9751, 0.7067], ["O", 0.6636, 0.6856, 0.6502], ["O", 0.5751, 0.1038, 0.8675], ["O", 0.5476, 0.0439, 0.6103], ["P", 0.7583, 0.2183, 0.8149], ["O", 0.7436, 0.7991, 0.7419], ["P", 0.4755, 0.8891, 0.7522], ["O", 0.2174, 0.0368, 0.8821], ["O", 0.3407, 0.1931, 0.7401], ["O", 0.1766, 0.3644, 0.6098], ["O", 0.204, 0.9008, 0.6102]]}, "definitions": "The barrier for holes is the channel's valence edge less the insulator's, and that for electrons is the insulator's conduction edge less the channel's. By our own rule, the glass's valence edge passes over one filled level for every 20 anions, which in oxides usually puts it 0.2 to 0.7 eV under the highest, and with nitrogen can put it further. Its conduction edge passes over up to as many empty levels that are spread over fewer than ten atoms.", "run_times": ["r²SCAN and HSE06 on the channel's crystal in our DFT code (4 atoms): 11 s on 16 vCPUs (Intel Xeon).", "melt, quench and vibrations of the glass with PET-MAD, 6 runs (109 atoms): 1,444 to 2,428 s each on 4 vCPUs (AMD EPYC, Intel Xeon).", "r²SCAN relaxation of the glass in our DFT code, 6 runs (109 atoms): 624 to 839 s each on 16 vCPUs (Intel Xeon).", "levels of the glass in our DFT code, once with HSE06 and twice with dielectric-dependent PBE0, 6 runs (109 atoms): 352 to 709 s each on 16 vCPUs (Intel Xeon).", "melt and quench of the insulator on the channel with PET-MAD, 10 runs (286 atoms): 937 to 1,211 s each on 16 vCPUs (AMD EPYC, Intel Xeon).", "r²SCAN relaxation of the stack in our DFT code, 10 runs (376 atoms): 706 to 2,270 s each on 16 vCPUs (Intel Xeon)."]}